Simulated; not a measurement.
{"material": "Sn(100) on HfN(001) (rock salt structure)", "family": "metal films on conducting carbides and nitrides", "design": {"metal": "Sn(100)", "substrate": "HfN(001)"}, "interface": "Sn(100) on HfN(001) (rock salt structure)", "metal_structure": "β-tin", "model": "A clean film on a clean face, at 0 K. It is strained to a common cell with at least six of its atoms to a layer, and never to a smaller one or a multiple of that, even where the two lattices match, so it usually meets the face at many different sites. The work of adhesion is the work to part them, or twice the metal's surface energy if that is less. The contact angle follows from it by the Young–Dupré equation.", "method": "r²SCAN+rVV10 with PAW at 450 eV, in the DFT code. The learned potential PET-MAD searched for the face's reconstruction and the film's placing, and DFT relaxed the lowest that it found, with the ceramic's lower half held and the film's outer layers rigid. There is no dipole correction. Each material's crystal and surface energy, and an insulator's band edges, were calculated once beforehand, and aren't among this design's timed runs.", "check_against_measurements": {"summary": "The work of adhesion was compared with published wetting, mostly read at second hand (Samsonov 1980, Xiao 1996, Nicholas 1998, Frage 2002, and others). Nearly all is of liquid drops, whose works were divided by 0.78, the median ratio of the liquids' measured tensions to the calculated surface energies. Only six pairs on these crystals were scored, too few for a verdict. Changes between Ag, Cu, Co and Ni on TiN were 0.89 J/m² off, against 1.68 for predicting none. The one change of substrate was 2.7 J/m² off, against a single doubtful angle for Co on ZrN, so the least change is supported only for a change of metal. On TiN and TiC, Ag, Cu, Co and Sn came out 0.5 to 1.2 J/m² too high. Pairs that reacted in the laboratory or were disputed were left out, though some are allowed here, such as Co on TiC. The angle was not scored, and the height is unchecked. Those six are all on the rock salt structure. Two that were found later, Cu on Mo₂C and Ag on Ti₂SnC, were missed by 0.1 and 0.2 J/m². The second was calculated to wet fully, so its value is just twice silver's surface energy. The other structures are unchecked, as are films of Sb, Bi and compounds.", "properties": {"work of adhesion": {"bar": "missed, with an error in a change of 1.30 J/m² where at most 0.45 was allowed, on 4 independent changes where 8 were needed", "least_change_taken_as_resolved": "1.5 J/m²"}}}, "work_of_adhesion_J_per_m2": 1.19, "work_to_part_J_per_m2": 1.91, "work_to_part_before_sides_relax_J_per_m2": 2.59, "work_to_part_by_PET_MAD_J_per_m2": 1.13, "contact_angle_degrees": 0, "metal_surface_energy_J_per_m2": 0.59, "ceramic_surface_energy_mean_of_both_faces_J_per_m2": 2.04, "first_layer_above_highest_ceramic_atom_angstrom": 2.64, "first_layer_to_nearest_ceramic_atom": {"Sn–N": {"least_angstrom": 2.93, "mean_angstrom": 3.29}, "Sn–Hf": {"least_angstrom": 3.0, "mean_angstrom": 3.08}}, "area_angstrom2": 112.1, "film_principal_strains": [0.0684, -0.0552], "angle_as_laid_between_film_shortest_in_plane_bond_and_face_shortest_repeat_degrees": 0.0, "k_mesh": [3, 3, 1], "structure_relaxed_by_PET_MAD": {"cell_angstrom": [[3.193, 9.578, 0.0], [-9.578, 6.385, 0.0], [0.0, 0.0, 29.691]], "elements": ["N", "N", "N", "N", "N", "N", "N", "N", "N", "N", "N", "Hf", "Hf", "Hf", "Hf", "Hf", "Hf", "Hf", "Hf", "Hf", "Hf", "Hf", "N", "N", "N", "N", "N", "N", "N", "N", "N", "N", "N", "Hf", "Hf", "Hf", "Hf", "Hf", "Hf", "Hf", "Hf", "Hf", "Hf", "Hf", "N", "N", "N", "N", "N", "N", "N", "N", "N", "N", "N", "Hf", "Hf", "Hf", "Hf", "Hf", "Hf", "Hf", "Hf", "Hf", "Hf", "Hf", "N", "N", "N", "N", "N", "N", "N", "N", "N", "N", "N", "Hf", "Hf", "Hf", "Hf", "Hf", "Hf", "Hf", "Hf", "Hf", "Hf", "Hf", "Sn", "Sn", "Sn", "Sn", "Sn", "Sn", "Sn", "Sn", "Sn", "Sn", "Sn", "Sn", "Sn", "Sn", "Sn", "Sn", "Sn", "Sn", "Sn", "Sn", "Sn", "Sn", "Sn", "Sn", "Sn", "Sn", "Sn", "Sn", "Sn", "Sn", "Sn", "Sn", "Sn", "Sn", "Sn", "Sn", "Sn", "Sn", "Sn", "Sn", "Sn", "Sn", "Sn", "Sn", "Sn", "Sn", "Sn", "Sn"], "positions_angstrom": [[-4.789, 7.981, 5.5], [-4.789, 11.174, 5.5], [-4.789, 14.366, 5.5], [-1.596, 4.788, 5.5], [-1.596, 7.981, 5.5], [-1.596, 11.174, 5.5], [-4.789, 4.788, 5.5], [-7.982, 7.981, 5.5], [-7.982, 11.174, 5.5], [1.596, 7.981, 5.5], [-1.596, 1.596, 5.5], [-6.385, 6.385, 5.663], [-6.385, 9.578, 5.663], [-6.385, 12.77, 5.663], [-3.192, 3.192, 5.663], [-3.192, 6.385, 5.663], [-3.192, 9.578, 5.663], [-3.192, 12.77, 5.663], [-6.385, 15.963, 5.663], [0.0, 3.192, 5.663], [0.0, 6.385, 5.663], [0.0, 9.578, 5.663], [-6.385, 6.385, 7.816], [-6.385, 9.578, 7.816], [-6.385, 12.77, 7.816], [-3.193, 3.193, 7.816], [-3.193, 6.385, 7.816], [-3.193, 9.578, 7.816], [-3.193, 12.77, 7.816], [0.0, 0.0, 7.816], [0.0, 3.193, 7.816], [0.0, 6.385, 7.816], [0.0, 9.578, 7.816], [-4.789, 7.982, 7.816], [-4.789, 11.174, 7.816], [-4.789, 14.367, 7.816], [-1.596, 4.789, 7.816], [-1.596, 7.982, 7.816], [-1.596, 11.174, 7.816], [-4.789, 4.789, 7.816], [-7.982, 7.982, 7.816], [1.596, 4.789, 7.816], [1.596, 7.982, 7.816], [-1.596, 1.596, 7.816], [-4.788, 7.984, 10.221], [-4.787, 11.176, 10.207], [-4.785, 14.37, 10.216], [-1.594, 4.797, 10.162], [-1.595, 7.984, 10.212], [-1.598, 11.171, 10.175], [-4.789, 4.794, 10.178], [-7.975, 7.981, 10.195], [1.604, 4.792, 10.194], [1.602, 7.981, 10.218], [-1.592, 1.594, 10.158], [-6.384, 6.394, 10.074], [-6.368, 9.572, 10.079], [-6.388, 12.78, 10.082], [-3.198, 3.195, 10.048], [-3.202, 6.411, 10.073], [-3.2, 9.567, 10.079], [-3.211, 12.777, 10.068], [0.006, -0.02, 10.073], [0.012, 3.192, 10.053], [0.004, 6.402, 10.072], [0.002, 9.559, 10.068], [-6.38, 6.373, 12.276], [-6.398, 9.578, 12.269], [-6.374, 12.77, 12.266], [-3.181, 3.19, 12.253], [-3.194, 6.368, 12.27], [-3.181, 9.586, 12.264], [-3.165, 12.77, 12.266], [3.195, 9.604, 12.274], [-0.015, 3.195, 12.255], [-0.006, 6.376, 12.259], [0.014, 9.592, 12.262], [-4.754, 8.02, 12.613], [-4.782, 11.19, 12.471], [-4.816, 14.356, 12.545], [-1.617, 4.783, 12.365], [-1.584, 7.994, 12.51], [-1.571, 11.194, 12.388], [-4.799, 4.803, 12.401], [-7.959, 7.984, 12.445], [1.574, 4.765, 12.431], [1.581, 7.949, 12.559], [-1.579, 1.589, 12.359], [-8.381, 17.81, 15.352], [-7.494, 20.969, 15.353], [-12.728, 22.604, 15.11], [-6.378, 24.133, 15.3], [-11.505, 25.866, 15.301], [-10.64, 28.889, 15.302], [-5.318, 18.535, 15.32], [-4.367, 21.6, 15.324], [-9.491, 23.411, 15.292], [-3.233, 24.773, 15.242], [-8.385, 26.555, 15.36], [-10.653, 20.082, 15.331], [-6.263, 15.439, 18.237], [-5.181, 18.72, 18.272], [-10.579, 20.409, 18.27], [-4.207, 21.866, 18.269], [-9.438, 23.582, 18.276], [-8.314, 26.819, 18.299], [-8.472, 17.55, 18.277], [-7.543, 20.736, 18.285], [-12.822, 22.451, 18.187], [-6.421, 23.969, 18.266], [-11.706, 25.601, 18.26], [-10.72, 28.745, 18.275], [-8.339, 18.151, 21.257], [-7.275, 21.343, 21.257], [-12.596, 22.94, 21.257], [-6.211, 24.536, 21.257], [-11.532, 26.132, 21.257], [-10.468, 29.325, 21.257], [-5.413, 18.151, 21.257], [-4.348, 21.343, 21.257], [-9.669, 22.94, 21.257], [-3.284, 24.536, 21.257], [-8.605, 26.132, 21.257], [-10.734, 19.747, 21.257], [-6.211, 15.756, 24.191], [-5.147, 18.949, 24.191], [-10.468, 20.545, 24.191], [-4.082, 22.142, 24.191], [-9.403, 23.738, 24.191], [-8.339, 26.93, 24.191], [-8.605, 17.353, 24.191], [-7.541, 20.545, 24.191], [-12.862, 22.142, 24.191], [-6.477, 23.738, 24.191], [-11.798, 25.334, 24.191], [-10.734, 28.527, 24.191]]}, "structure_relaxed_by_DFT": {"cell_angstrom": [[3.193, 9.578, 0.0], [-9.578, 6.385, 0.0], [0.0, 0.0, 29.691]], "elements": ["N", "N", "N", "N", "N", "N", "N", "N", "N", "N", "N", "Hf", "Hf", "Hf", "Hf", "Hf", "Hf", "Hf", "Hf", "Hf", "Hf", "Hf", "N", "N", "N", "N", "N", "N", "N", "N", "N", "N", "N", "Hf", "Hf", "Hf", "Hf", "Hf", "Hf", "Hf", "Hf", "Hf", "Hf", "Hf", "N", "N", "N", "N", "N", "N", "N", "N", "N", "N", "N", "Hf", "Hf", "Hf", "Hf", "Hf", "Hf", "Hf", "Hf", "Hf", "Hf", "Hf", "N", "N", "N", "N", "N", "N", "N", "N", "N", "N", "N", "Hf", "Hf", "Hf", "Hf", "Hf", "Hf", "Hf", "Hf", "Hf", "Hf", "Hf", "Sn", "Sn", "Sn", "Sn", "Sn", "Sn", "Sn", "Sn", "Sn", "Sn", "Sn", "Sn", "Sn", "Sn", "Sn", "Sn", "Sn", "Sn", "Sn", "Sn", "Sn", "Sn", "Sn", "Sn", "Sn", "Sn", "Sn", "Sn", "Sn", "Sn", "Sn", "Sn", "Sn", "Sn", "Sn", "Sn", "Sn", "Sn", "Sn", "Sn", "Sn", "Sn", "Sn", "Sn", "Sn", "Sn", "Sn", "Sn"], "positions_angstrom": [[-4.789, 7.981, 5.5], [-4.789, 11.174, 5.5], [-4.789, 14.366, 5.5], [-1.596, 4.788, 5.5], [-1.596, 7.981, 5.5], [-1.596, 11.174, 5.5], [-4.789, 4.788, 5.5], [-7.982, 7.981, 5.5], [-7.982, 11.174, 5.5], [1.596, 7.981, 5.5], [-1.596, 1.596, 5.5], [-6.385, 6.385, 5.663], [-6.385, 9.578, 5.663], [-6.385, 12.77, 5.663], [-3.192, 3.192, 5.663], [-3.192, 6.385, 5.663], [-3.192, 9.578, 5.663], [-3.192, 12.77, 5.663], [-6.385, 15.963, 5.663], [0.0, 3.192, 5.663], [0.0, 6.385, 5.663], [0.0, 9.578, 5.663], [-6.385, 6.385, 7.816], [-6.385, 9.578, 7.816], [-6.385, 12.77, 7.816], [-3.193, 3.193, 7.816], [-3.193, 6.385, 7.816], [-3.193, 9.578, 7.816], [-3.193, 12.77, 7.816], [0.0, 0.0, 7.816], [0.0, 3.193, 7.816], [0.0, 6.385, 7.816], [0.0, 9.578, 7.816], [-4.789, 7.982, 7.816], [-4.789, 11.174, 7.816], [-4.789, 14.367, 7.816], [-1.596, 4.789, 7.816], [-1.596, 7.982, 7.816], [-1.596, 11.174, 7.816], [-4.789, 4.789, 7.816], [-7.982, 7.982, 7.816], [1.596, 4.789, 7.816], [1.596, 7.982, 7.816], [-1.596, 1.596, 7.816], [-4.79, 7.983, 10.202], [-4.789, 11.172, 10.204], [-4.788, 14.363, 10.195], [-1.596, 4.792, 10.153], [-1.596, 7.981, 10.205], [-1.595, 11.169, 10.169], [-4.788, 4.788, 10.158], [-7.98, 7.979, 10.185], [1.599, 4.785, 10.194], [1.601, 7.976, 10.207], [-1.594, 1.591, 10.144], [-6.385, 6.395, 10.058], [-6.369, 9.573, 10.072], [-6.391, 12.768, 10.073], [-3.198, 3.193, 10.03], [-3.199, 6.414, 10.056], [-3.198, 9.571, 10.07], [-3.214, 12.771, 10.053], [0.007, -0.026, 10.056], [0.019, 3.187, 10.04], [0.007, 6.395, 10.062], [0.002, 9.552, 10.055], [-6.38, 6.36, 12.203], [-6.405, 9.573, 12.244], [-6.373, 12.763, 12.238], [-3.178, 3.187, 12.21], [-3.194, 6.356, 12.236], [-3.183, 9.585, 12.24], [-3.154, 12.767, 12.229], [3.189, 9.612, 12.224], [-0.031, 3.19, 12.215], [-0.009, 6.367, 12.238], [0.011, 9.596, 12.236], [-4.765, 8.011, 12.612], [-4.782, 11.183, 12.502], [-4.811, 14.351, 12.539], [-1.613, 4.776, 12.364], [-1.586, 7.991, 12.522], [-1.576, 11.197, 12.395], [-4.801, 4.81, 12.394], [-7.956, 7.967, 12.478], [1.575, 4.759, 12.462], [1.587, 7.943, 12.572], [-1.582, 1.579, 12.351], [-8.394, 17.844, 15.301], [-7.477, 21.016, 15.31], [-12.736, 22.648, 15.111], [-6.372, 24.145, 15.258], [-11.523, 25.833, 15.259], [-10.645, 28.864, 15.239], [-5.326, 18.668, 15.252], [-4.332, 21.7, 15.278], [-9.494, 23.437, 15.24], [-3.182, 24.807, 15.163], [-8.424, 26.507, 15.309], [-10.662, 20.023, 15.271], [-6.239, 15.439, 18.122], [-5.17, 18.774, 18.168], [-10.63, 20.398, 18.161], [-4.192, 21.904, 18.188], [-9.441, 23.551, 18.173], [-8.3, 26.805, 18.207], [-8.46, 17.517, 18.178], [-7.591, 20.701, 18.196], [-12.825, 22.48, 18.088], [-6.436, 23.95, 18.174], [-11.708, 25.574, 18.172], [-10.724, 28.714, 18.173], [-8.342, 18.152, 21.128], [-7.278, 21.345, 21.128], [-12.598, 22.941, 21.128], [-6.213, 24.538, 21.128], [-11.534, 26.134, 21.128], [-10.47, 29.326, 21.128], [-5.415, 18.152, 21.128], [-4.351, 21.345, 21.128], [-9.672, 22.941, 21.128], [-3.287, 24.538, 21.128], [-8.608, 26.134, 21.128], [-10.736, 19.749, 21.128], [-6.213, 15.758, 24.062], [-5.149, 18.95, 24.062], [-10.47, 20.547, 24.062], [-4.085, 22.143, 24.062], [-9.406, 23.739, 24.062], [-8.342, 26.932, 24.062], [-8.608, 17.354, 24.062], [-7.543, 20.547, 24.062], [-12.864, 22.143, 24.062], [-6.479, 23.739, 24.062], [-11.8, 25.336, 24.062], [-10.736, 28.528, 24.062]]}, "work_of_adhesion_is_capped": "The calculated work to part is larger than the metal's own work of cohesion, so the work of adhesion is the latter. The work to part is the interface's, and a margin of under about 0.1 J/m² doesn't settle which would break first.", "notes_on_the_results": {"warnings": ["The ceramic's highest atom, from which the height is taken, is one Hf that stands 0.22 Å higher than the top of the bare face. It needn't have risen alone."]}, "run_times": ["search of a film's placings with PET-MAD (136 atoms): 45 s on 16 vCPUs (Intel Xeon).", "r²SCAN+rVV10 relaxation of a slab, 5 runs (48 to 136 atoms): 78 to 1,557 s each on 16 vCPUs (AMD EPYC, Intel Xeon)."]}